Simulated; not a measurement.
{"formula": "Cu6IrO8Cl", "space_group": "Fm-3m", "property": "Bader charges", "method": {"name": "r²SCAN+U (U = 3 eV on Cu), with Bader's analysis of the density", "program": "our DFT code", "known_error": "In our tests on over 100 crystals, our DFT code's and VASP's mean charges of an element differed by 0.01 e in the median, and by about 0.3 e at most, in perchlorates, where our DFT code's match a calculation with all the electrons."}, "notes": ["A Bader charge is not an oxidation state: in a salt it's usually smaller, and in an alloy it also counts how the atoms share the space.", "Our own script averages the atoms' charges, and gives any maximum of the density on a bond between two like atoms of a non-metal or metalloid to those atoms.", "The values leave out spin–orbit coupling.", "The remaining notes are on the crystal's structure and ground state.", "In our tests on ten oxides and oxychlorides of divalent Cu, the gap in r²SCAN with a U missed measured ones by 0.4 eV on average, and was from 1.0 too narrow to 0.4 too wide.", "r²SCAN+U can choose the wrong magnetic order, or give one to a crystal that really has none.", "Where Cu is beyond divalent, the gap and the moments can be false: r²SCAN with a U gave both to LaCuO₃, whose films are paramagnetic metals (Wang et al., arXiv:2504.07369, 2025)."], "caution": "The crystal's structure or ground state is in some doubt; see the notes after the results.", "structure": {"cell": {"a": 9.062}, "sites": [["Cu", "24d", 0, 0.25, 0.25], ["Ir", "4a", 0, 0, 0], ["O", "32f", 0.1347, 0.1347, 0.1347], ["Cl", "4b", 0.5, 0.5, 0.5]], "relaxed_in": "r²SCAN+U (U = 3 eV on Cu)", "starting_structure": "a calculated one, made by putting other elements into a structure from the Materials Project or the Crystallography Open Database and relaxing it with the learned potential PET-OMat"}, "values": {"mean_charges_e": {"Cu": 1.18, "Ir": 1.93, "O": -1.03, "Cl": -0.77}, "mean_basin_volumes_Å3": {"Cu": 10.6, "Ir": 11.6, "O": 10.4, "Cl": 27.8}}, "ground_state": {"method": "r²SCAN+U", "program": "our DFT code", "energy_above_hull_meV_per_atom": 0, "magnetic_order": "antiferromagnetic"}, "notes_on_the_results": {"notes": ["The remaining notes are on the crystal's structure and ground state.", "In rougher runs, whose k-points may differ, another magnetic order lies only 0.8 meV per Cu above the one that is given, and has a gap in r²SCAN+U that is about 0.5 eV narrower.", "In its magnetic order, a distortion shifts atoms by up to 0.04 Å, which is averaged out in the structure that is given."]}, "run_times": {"this_property": ["Our DFT code, r²SCAN+U single point with Bader charges (32 atoms, 108 k-points, spin-polarised): 80 s on 16 vCPUs (Intel Xeon)."]}}